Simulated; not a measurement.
{"series": "I on Ge's site in different crystals", "what_changes": "the host, in order of its band gap", "about": "These values are gathered from the members' own records, and the series may have further members that aren't given here. A pair of members is compared in the methods that have both. The methods disagree on it if two put it in opposite orders, each by more than any stated margin, and it's otherwise too close to tell if one is within that margin. Signs are counted likewise. A percentage is null where the mean size is within the margin. Agreement between methods doesn't show that they're right.", "quantities": [{"quantity": "the donor level, at which it stops being positive, in eV below the conduction-band bottom", "methods_and_checks": ["Each member is one guest atom in a supercell at one k-point, corrected for the cell's size, and usually by a larger cell in r²SCAN, which in narrow gaps has four. With VASP its structures were searched for in PBEsol and relaxed in r²SCAN, with rVV10 where that is named. The hybrids HSE06 and DD-RSH-CAM, in our DFT code, start mainly from those and from each other's, and r²SCAN's levels are set against HSE06's band edges, so the three aren't independent. Spin–orbit coupling is left out. Where an element has several sites, members may be on different ones. A value that isn't settled is left out, and the members' own records have further doubts. On 104 measured levels r²SCAN was 14% of the gap off on average, which passed our mark. It missed on 3d metals on a site and in Ge. On 105 measured levels HSE06 was 13% of the gap off on average, which passed our mark. It missed on 3d metals on a site, on interstitials and in Ge. On 98 measured levels DD-RSH-CAM was 16% of the gap off on average, which passed our mark. It missed on 3d metals on a site, on interstitials, in Ge, on single acceptors, on interstitial hydrogen and on 3d metals. The tests of the method as it's run here weren't blind: the calculation, and our rules for which values count, were refined after results on those cases had been seen, though nothing was fitted to them. In earlier blind tests against measurement, all three passed our mark on hydrogen and missed it on single donors, and r²SCAN passed it on 3d metals and missed it on single acceptors. A level in the gap is never negative, so the tally of signs says nothing here."], "members": [{"member": "Ge (Fd-3m)", "r²SCAN": 0.21, "HSE06": 0.17, "DD-RSH-CAM": 0.22}, {"member": "GeSi3 (P-4m2)", "r²SCAN": 0.12, "HSE06": 0.09, "DD-RSH-CAM": 0.06}, {"member": "GeSi (F-43m)", "r²SCAN": 0.19, "HSE06": 0.2, "DD-RSH-CAM": 0.17}], "agreement": {"margin": 0.05, "all methods": {"on_each_member's_sign": {"agree": 3, "disagree": 0}, "on_each_pair's_order": {"agree": 2, "disagree": 0, "too_close_to_tell": 1}}, "HSE06 against r²SCAN": {"on_each_member's_sign": {"agree": 3, "disagree": 0}, "on_each_pair's_order": {"agree": 2, "disagree": 0, "too_close_to_tell": 1}, "mean_difference": -0.02, "mean_absolute_difference_as_percent_of_the_mean_size": 15.4, "mean_absolute_difference_in_changes_between_members_as_percent_of_their_mean_size": 55.6}, "DD-RSH-CAM against r²SCAN": {"on_each_member's_sign": {"agree": 3, "disagree": 0}, "on_each_pair's_order": {"agree": 2, "disagree": 0, "too_close_to_tell": 1}, "mean_difference": -0.0233, "mean_absolute_difference_as_percent_of_the_mean_size": 17.3, "mean_absolute_difference_in_changes_between_members_as_percent_of_their_mean_size": 77.8}}}, {"quantity": "the acceptor level, at which it turns negative, in eV above the valence-band top", "methods_and_checks": ["Each member is one guest atom in a supercell at one k-point, corrected for the cell's size, and usually by a larger cell in r²SCAN, which in narrow gaps has four. With VASP its structures were searched for in PBEsol and relaxed in r²SCAN, with rVV10 where that is named. The hybrids HSE06 and DD-RSH-CAM, in our DFT code, start mainly from those and from each other's, and r²SCAN's levels are set against HSE06's band edges, so the three aren't independent. Spin–orbit coupling is left out. Where an element has several sites, members may be on different ones. A value that isn't settled is left out, and the members' own records have further doubts. On 104 measured levels r²SCAN was 14% of the gap off on average, which passed our mark. It missed on 3d metals on a site and in Ge. On 105 measured levels HSE06 was 13% of the gap off on average, which passed our mark. It missed on 3d metals on a site, on interstitials and in Ge. On 98 measured levels DD-RSH-CAM was 16% of the gap off on average, which passed our mark. It missed on 3d metals on a site, on interstitials, in Ge, on single acceptors, on interstitial hydrogen and on 3d metals. The tests of the method as it's run here weren't blind: the calculation, and our rules for which values count, were refined after results on those cases had been seen, though nothing was fitted to them. In earlier blind tests against measurement, all three passed our mark on hydrogen and missed it on single donors, and r²SCAN passed it on 3d metals and missed it on single acceptors. A level in the gap is never negative, so the tally of signs says nothing here."], "members": [{"member": "Ge (Fd-3m)", "r²SCAN": 0.74, "HSE06": 0.74, "DD-RSH-CAM": 0.63}, {"member": "GeSi3 (P-4m2)", "note": "None was found in each method."}, {"member": "GeSi (F-43m)", "r²SCAN": 1.05, "HSE06": 1.02, "DD-RSH-CAM": 0.95}], "agreement": {"margin": 0.05, "all methods": {"on_each_member's_sign": {"agree": 2, "disagree": 0}, "on_each_pair's_order": {"agree": 1, "disagree": 0}}, "HSE06 against r²SCAN": {"on_each_member's_sign": {"agree": 2, "disagree": 0}, "on_each_pair's_order": {"agree": 1, "disagree": 0}, "mean_difference": -0.015, "mean_absolute_difference_as_percent_of_the_mean_size": 1.7, "mean_absolute_difference_in_changes_between_members_as_percent_of_their_mean_size": 9.7}, "DD-RSH-CAM against r²SCAN": {"on_each_member's_sign": {"agree": 2, "disagree": 0}, "on_each_pair's_order": {"agree": 1, "disagree": 0}, "mean_difference": -0.105, "mean_absolute_difference_as_percent_of_the_mean_size": 11.7, "mean_absolute_difference_in_changes_between_members_as_percent_of_their_mean_size": 3.2}}}, {"quantity": "formation energy from the elements at 0 K, with the Fermi level in mid-gap, in eV", "methods_and_checks": ["The guest comes from its element at 0 K, and any atom that it replaces returns to its own, so no compound limits their chemical potentials. The Fermi level is in the middle of HSE06's gap, and each method has its own lowest charge there. The elements have r²SCAN's structures and magnetic orders in each method, but for weak moments and moves worth under 0.05 eV, and any change that r²SCAN found in a larger supercell is added in each. Unless it's noted otherwise, the r²SCAN and rev-vdW-DF2 values are VASP's, shifted by our DFT code's difference from it on single points in r²SCAN. The HSE06 value comes from the same code and supercells as its levels, with no dispersion forces. The rev-vdW-DF2 value comes from single points in VASP on r²SCAN's structures and spins, at each charge within 0.5 eV of the lowest in r²SCAN. HSE06's and rev-vdW-DF2's formation energies haven't been checked against measurements."], "members": [{"member": "Ge (Fd-3m)", "r²SCAN": 3.54, "HSE06": 3.58, "rev-vdW-DF2": 3.21}, {"member": "GeSi3 (P-4m2)", "r²SCAN": 3.66, "HSE06": 3.73, "rev-vdW-DF2": 3.28}, {"member": "GeSi (F-43m)", "r²SCAN": 4.08, "HSE06": 4.14, "rev-vdW-DF2": 3.72}], "agreement": {"margin": 0.1, "all methods": {"on_each_member's_sign": {"agree": 3, "disagree": 0}, "on_each_pair's_order": {"agree": 2, "disagree": 0, "too_close_to_tell": 1}}, "HSE06 against r²SCAN": {"on_each_member's_sign": {"agree": 3, "disagree": 0}, "on_each_pair's_order": {"agree": 3, "disagree": 0}, "mean_difference": 0.0567, "mean_absolute_difference_as_percent_of_the_mean_size": 1.5, "mean_absolute_difference_in_changes_between_members_as_percent_of_their_mean_size": 5.6}, "rev-vdW-DF2 against r²SCAN": {"on_each_member's_sign": {"agree": 3, "disagree": 0}, "on_each_pair's_order": {"agree": 2, "disagree": 0, "too_close_to_tell": 1}, "mean_difference": -0.357, "mean_absolute_difference_as_percent_of_the_mean_size": 9.5, "mean_absolute_difference_in_changes_between_members_as_percent_of_their_mean_size": 9.3}}}]}